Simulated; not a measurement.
{"formula": "SrGa2Br6", "space_group": "R3", "property": "Bader charges", "method": {"name": "r²SCAN+rVV10, with Bader's analysis of the density", "program": "our DFT code", "known_error": "In our tests on over 100 crystals, our DFT code's and VASP's mean charges of an element differed by 0.01 e in the median, and by about 0.3 e at most, in perchlorates, where our DFT code's match a calculation with all the electrons."}, "notes": ["A Bader charge is not an oxidation state: in a salt it's usually smaller, and in an alloy it also counts how the atoms share the space.", "Our own script averages the atoms' charges, and gives any maximum of the density on a bond between two like atoms of a non-metal or metalloid to those atoms.", "The remaining notes are on the crystal's structure and ground state.", "The gap of a halide in r²SCAN+rVV10 is typically 25 to 35% too narrow, by our tests."], "values": {"mean_charges_e": {"Sr": 1.61, "Ga": 0.96, "Br": -0.59}, "mean_basin_volumes_Å3": {"Sr": 20.3, "Ga": 15.9, "Br": 40.7}}, "structure": {"cell": {"a": 6.894, "c": 21.972}, "sites": [["Sr", "3a", 0, 0, 0], ["Ga", "3a", 0, 0, 0.2785], ["Ga", "3a", 0, 0, 0.387], ["Br", "9b", 0.0105, 0.3418, 0.0929], ["Br", "9b", 0.0126, 0.6732, 0.9061]], "relaxed_in": "r²SCAN+rVV10", "starting_structure": "a calculated one from the Open Quantum Materials Database"}, "ground_state": {"method": "r²SCAN+rVV10", "program": "our DFT code", "energy_above_hull_meV_per_atom": 16, "magnetic_order": "none"}, "run_times": {"this_property": ["Our DFT code, r²SCAN+rVV10 single point with Bader charges (9 atoms, 196 k-points): 54 s on 4 vCPUs (Intel Xeon)."]}}